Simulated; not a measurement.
{"formula": "La2Zn2Ga", "space_group": "Cmmm", "property": "orbital make-up of the electronic states", "method": {"name": "r²SCAN, with Löwdin's projections of the states", "program": "our DFT code", "known_error": "In our tests on 61 crystals, our DFT code and VASP agreed within 0.05 eV on a centre and 1 point on a share nine times in ten, but another choice of orbitals often changes a share by 10 to 60% of itself, and typically moves a centre by 0.1 eV, or by 0.3 for an early metal's d and 0.7 for a metal's p."}, "notes": ["Our DFT code projects the states on free atoms' orbitals, made orthogonal by Löwdin's method, and our own script averages over energy, so counts and shares are approximate.", "A shell's centre is the mean energy of the middle 80% of its filled states, over all its element's atoms, and its marks are the means around their 10% and 90% points. Its count includes its share of the bonds, so a formally empty shell has one too.", "In our tests against measurement (in arXiv:1505.05245 and arXiv:2007.11150), r²SCAN put the d states of Zn and Cd 1.6 to 3.2 eV too high.", "Energies are from the Fermi level, and states are counted down to −12 eV, or −17 for La 5d, Zn 3d, Ga 4s and Ga 4p. A shell may have gaps between its marks, so its centre is a mean and needn't be a level. Weight in a distant band can pull a mark far out, and the centre too.", "Densities of states are of both spins, and are converged to about 5%, except beside narrow peaks and in dips. Those at the Fermi level are averaged over about 0.1 eV, so beside a steep edge they take in its tail.", "The rest of the states lies in shells that aren't named, such as most elements' outer s, or in no orbital, as between the atoms. Most metals' empty p shells aren't projected on, so their neighbours' counts and shares take in part of that weight.", "The d shell of La is wide enough to take in part of the neighbours' states, so its weight in the filled states and at the Fermi level can be too high.", "The f shell of La is empty in the free atom, so its count is mixed in from other states, and its weight in the filled states and at the Fermi level depends much on the projection."], "caution": "The crystal's structure or ground state is in some doubt; see the notes after the results.", "values": {"filled_shells": {"La 5d": {"electrons_per_atom": 2.5, "centre_eV": -1.76, "lower_mark_eV": -5.6, "upper_mark_eV": -0.2}, "La 4f": {"electrons_per_atom": 0.2, "centre_eV": -1.04, "lower_mark_eV": -4.2, "upper_mark_eV": -0.1}, "Zn 3d": {"electrons_per_atom": 9.9, "centre_eV": -7.29, "lower_mark_eV": -7.6, "upper_mark_eV": -7.0}, "Ga 4s": {"electrons_per_atom": 1.3, "centre_eV": -5.87, "lower_mark_eV": -7.3, "upper_mark_eV": -3.2}, "Ga 4p": {"electrons_per_atom": 2.4, "centre_eV": -1.41, "lower_mark_eV": -4.1, "upper_mark_eV": -0.3}}, "states_at_the_fermi_level_per_eV_per_atom": 0.89, "mean_states_per_eV_per_atom_in_ranges_from_the_fermi_level": {"−1.5 to 0 eV": 0.75, "−0.3 to 0 eV": 0.82, "0 to 0.3 eV": 0.78, "0 to 1.5 eV": 0.66}, "shares_at_the_fermi_level_percent": {"La 5d": 63, "Ga 4p": 13, "La 4f": 6, "Zn 3d": 1, "Ga 4s": 1, "the rest": 16}, "states_at_the_fermi_level_per_eV_per_atom_of_its_element": {"La 5d": 1.41, "La 4f": 0.14, "Zn 3d": 0.017, "Ga 4s": 0.034, "Ga 4p": 0.57}}, "structure": {"cell": {"a": 4.504, "b": 13.669, "c": 3.901}, "sites": [["La", "4i", 0, 0.1148, 0], ["Zn", "4j", 0, 0.2989, 0.5], ["Ga", "2c", 0.5, 0, 0.5]], "relaxed_in": "r²SCAN", "starting_structure": "a guess, made by putting other elements into a known structure and scaling its cell"}, "ground_state": {"method": "r²SCAN", "program": "our DFT code", "energy_above_hull_meV_per_atom": 61, "magnetic_order": "ferromagnetic", "kind_of_order_is_decided_in_this_method": false}, "repeats": [{"of": "the analysis of the shells", "report": ["Our own script projected VASP's r²SCAN states of our DFT code's structure on free atoms' orbitals, made orthogonal by Löwdin's method, so counts and shares are approximate.", "Filled states per atom, of the shells that this analysis covers, with their centre, and in brackets their mean energies around the 10% and the 90% mark: La 5d, 2.5 electrons at −1.74 eV (−5.56 to −0.20); La 4f, 0.2 electrons at −1.06 eV (−4.28 to −0.13); Zn 3d, 9.9 electrons at −7.31 eV (−7.61 to −7.02); Ga 4s, 1.3 electrons at −5.85 eV (−7.32 to −3.17); Ga 4p, 2.3 electrons at −1.40 eV (−4.06 to −0.34).", "Energies are from the Fermi level, and states are counted down to −12 eV, or −17 for La 5d, Zn 3d, Ga 4s and Ga 4p. A shell may have gaps between its marks, and a little weight in a distant band can pull either one far out. The d shell of La is wide enough to take in part of its neighbours' states, so its count can be too high. The f shell of La is empty in the free atom, so what is counted in it is mixed in from other states, and depends much on the projection."]}, {"of": "the analysis of the Fermi level", "report": ["Our own script projected VASP's r²SCAN states of our DFT code's structure on free atoms' orbitals, made orthogonal by Löwdin's method, so counts and shares are approximate.", "States at the Fermi level, per eV and per atom of each element: La 5d 1.406, La 4f 0.142, Zn 3d 0.016, Ga 4s 0.033 and Ga 4p 0.547. So the states there are 64% La 5d, 6% La 4f, 1% Zn 3d, 1% Ga 4s, 12% Ga 4p and 16% in other orbitals. The d shell of La is wide enough to take in part of its neighbours' states, so its share can be too high. The f shell of La is empty in the free atom, so its share depends much on the projection.", "All the states, of both spins, per eV and atom: 0.879 at the Fermi level. Below it they average 0.829 over 0.3 eV and 0.748 over 1.5 eV, and above it 0.778 and 0.658.", "Within 1.5 eV of the Fermi level, and averaged over about 0.1 eV, that density is highest (1.17) at the upper end of that range. It is lowest (0.41) at +1.05 eV."]}], "notes_on_the_results": {"notes": ["Within 1.5 eV of the Fermi level the density of states, per eV and atom and averaged over about 0.1 eV, is highest (1.17) at the upper end of that range. Within 1.5 eV of the Fermi level it is lowest (0.41) at +1.05 eV.", "The remaining notes are on the crystal's structure and ground state.", "Another structure of this formula, one from Alexandria in space group C2/m, lies 27 meV per atom below the crystal.", "The magnetic order is undecided, since the lowest states are too close to rank with confidence. DFT often gives a metal weak moments that the real one lacks, so this one's may not be real."]}, "run_times": {"this_property": ["Our DFT code, r²SCAN single point with density of states, 2 runs (5 atoms, 3,825-point k-mesh for the density of states, spin-polarised): 46 s (576 k-points) and 1.9 min (2,366 k-points) on 16 vCPUs (AMD EPYC)."]}}